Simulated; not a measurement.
{"formula": "KNbS2", "space_group": "P6_3/mmc", "property": "point defect", "of": {"defect": "K vacancy"}, "method": {"name": "HSE06 supercell at one k-point, with the atoms held where r²SCAN left them after a search in PBEsol, and corrected for its size", "program": "VASP 6.6.1, with our DFT code for the band gap and the permittivities, and pydefect 0.10.1 for the correction"}, "notes": ["Charges from +3 to −1 were calculated, in a supercell of 72 atoms whose images lie 10.4 Å apart. There, at one mean-value k-point, away from Γ, VASP relaxed eight defect structures with PBEsol, and then, with r²SCAN, the best at each charge that the defect held. A relaxation stops, often at its first step in the second functional, once it is predicted to gain under 4 meV more in the first or 8 meV in the second, and that gain is counted. One that runs out of steps may have up to 50 meV left. The size correction (after Kumagai and Oba) uses a static permittivity of 7.4 to 13.8 by axis."], "caution": "Some of these results are doubtful; see the notes after them.", "values": {"stable_charges": null, "transition_levels": null}, "structure": {"cell": {"a": 3.463, "c": 15.542}, "sites": [["K", "2a", 0, 0, 0], ["Nb", "2b", 0, 0, 0.25], ["S", "4f", "1/3", "2/3", 0.1512]], "relaxed_in": "r²SCAN", "starting_structure": "a calculated one from the Materials Project"}, "ground_state": {"method": "r²SCAN", "program": "our DFT code", "energy_above_hull_meV_per_atom": 0, "magnetic_order": "none"}, "notes_on_the_results": {"notes": ["VASP then ran HSE06 on two of the defect's structures and on the perfect cell, with the atoms held. Those are the states that were stable in r²SCAN or might become so, and the hybrid hasn't tested any other charge. The valence-band top is the perfect cell's highest level, moved by r²SCAN's step from its k-point to the true top, and the gap of 1.3 eV is HSE06's by our DFT code.", "Its levels in HSE06 aren't settled, since not every run finished soundly.", "Counting from the valence-band top, the study from r²SCAN's energies, in the same gap, has (0/−1) shallow, about 0.058 eV from the valence-band top by a hydrogen-like model.", "These further numbers aren't settled. HSE06 has only a state at a charge of −1, and so no level.", "Another form of this crystal is 5 meV per atom lower, so this one may be unstable to a distortion that this supercell can't hold.", "The remaining notes are on the crystal's structure and ground state.", "At its size, the gap in r²SCAN is typically 20 to 40% too narrow, by our tests, and can be under half the real one."], "on_the_method": {"known_error": "This sort of defect wasn't checked systematically, but donors' levels deeper than 0.1 eV were 0.3 eV from measured ones on average, and anion vacancies' 0.5 eV."}}, "run_times": {"this_property": ["Our DFT code, r²SCAN single point (8 atoms, 98 k-points): 5 s on 4 vCPUs (Intel Xeon).", "Our DFT code, HSE06 single point with band energies (8 atoms, 128 k-points, bands at 5 k-points): 59 s on 16 vCPUs (Intel Xeon).", "Our DFT code, r²SCAN single point with band energies (8 atoms, 162 k-points, bands at 4 k-points): 7 s on 4 vCPUs (Intel Xeon).", "Our DFT code, r²SCAN DFPT Γ-point phonons, permittivity and Born charges with their ground state (8 atoms, 162 k-points, further k-points of its own for the field's response): 16 s on 16 vCPUs (AMD EPYC).", "pydefect, finite-size charge corrections, 8 runs: 2 to 3 s each on 4 vCPUs (AMD EPYC), summing to 17 s.", "Its runs, timed or not, include those on the perfect crystal, and the semilocal search for the defect's structures."]}}